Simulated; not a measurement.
{"formula": "Y4CuC2S", "space_group": "P-6m2", "property": "optical response and colour of a metal", "method": {"name": "r²SCAN", "program": "dft", "known_error": "In our tests on 21 metals, its reflectance near 633 nm missed the measured one by 4 percentage points in the median, but by 19 to 28 in copper, TiN and AuAl₂, and in an earlier test by 38 in VN."}, "notes": ["The spectrum is that of independent particles, without local fields or spin–orbit coupling. The free electrons' damping isn't calculated, but taken as 0.1 eV. The transitions between bands are smeared by 0.1 eV, and their lifetimes, which would smooth peaks and dips, are left out.", "A reflectance is a flat surface's at normal incidence, and the colour is that of its mirror reflection in daylight. They and ε are means over polarisations. The film is free-standing and has that mean ε, and the sunlight is AM1.5G. The sphere is far smaller than the wavelength, and a value for a range is a mean over photon energy.", "The lowest plasmon is taken as the first energy at which ε₁ rises through zero with an ε₂ under 2, or under 5 if that zero is sharp. The strongest peak of energy loss can lie far higher. Over 8 eV ε₁ often grazes zero, so the plasmon can be many eV wide, and another zero could have counted. Its energy hasn't been tested against measurement."], "structure": {"cell": {"a": 3.691, "c": 13.155}, "sites": [["Y", "2g", 0, 0, 0.3573], ["Y", "2h", "1/3", "2/3", 0.1538], ["Cu", "1a", 0, 0, 0], ["C", "2i", "2/3", "1/3", 0.2544], ["S", "1d", "1/3", "2/3", 0.5]], "relaxed_in": "r²SCAN", "starting_structure": "a calculated one from the Open Quantum Materials Database"}, "values": {"unscreened_plasma_energy_of_free_electrons_eV": 2.08, "least_unscreened_plasma_energy_over_polarisations_eV": 1.32, "polarisation_of_plasmon_and_onset": "across c", "lowest_plasmon_eV": 13.49, "interband_onset_eV": null, "reflectance_percent": {"450 nm": 50, "550 nm": 48, "633 nm": 42, "650 nm": 41}, "permittivity_at_633_nm": {"ε1": 13, "ε2": 13}, "interband_ε2": {"0.5 eV": 4.7, "0.75 eV": 6.0, "1 eV": 3.4, "1.25 eV": 9.9, "1.5 eV": 7.5, "2 eV": 14, "3 eV": 8.4, "5 eV": 5.0}, "colour_CIELAB": {"L*": 74, "a*": -4, "b*": -2, "C*": 5}, "sunlight_absorbed_by_an_opaque_piece_percent": 59, "daylight_through_a_10_nm_film_percent": 24, "width_of_hyperbolic_range_eV": 0.0, "absorption_of_a_small_sphere_in_water_um2_per_um3": {"400 to 700 nm": 16, "700 to 1350 nm": 3.5}, "mean_interband_ε2_from_800_to_2500_nm": 6.4}, "ground_state": {"method": "r²SCAN", "program": "dft", "energy_above_hull_meV_per_atom": 88, "magnetic_order": "none"}, "notes_on_the_results": {"notes": ["The free electrons' plasma energy is 2.08 eV (2.4 across c and 1.3 along c). The plasmon is given for light polarised across c, where the crystal conducts best. That polarisation's ε₁ first rises through zero at 0.56 eV, but with an ε₂ of 5.5 that is too damped to count as a plasmon. The lowest zero that is sharp, or has little loss, is the plasmon at 13.49 eV.", "Up to 8 eV, the mean ε₂ of the transitions between bands has local peaks of 19 at 2.3 eV and 7.2 at 6.6 eV. For light polarised across c, the ε₂ of the transitions between bands is already over 1 at 0.3 eV, the lowest energy that is looked at, so no onset is given. A clear window, in which it stays under 1 just above the plasmon, is looked for only where the plasmon lies under 5 eV.", "At 633 nm, depending on the polarisation, it reflects 40% across c and 46% along c, a contrast of 6 points.", "Between 0.5 and 5 eV, a small sphere of it in water absorbs with its most prominent peak at 3.43 eV, where its cross-section for each volume is 44 μm² per μm³ and ε is −0.72 + 5.5i for the polarisation that absorbs most. The sphere's plasmon needs ε₁ near −3.5 and a small ε₂.", "From 2.71 eV to 3.13 eV, ε₁ is negative for one polarisation and positive for another, and that is the widest of several such stretches. But to count as hyperbolic it has to be larger in size than ε₂ in both, and no such range is 0.05 eV wide. Within that stretch it comes nearest at 2.92 eV, where ε is −2.7 + 8.2i across c and 1.4 + 10i along c."]}, "run_times": {"this_property": ["r²SCAN single point with independent-particle optics (8 atoms, 576 k-points, 106 bands, k·p interpolation between the k-points): 69 s on 4 vCPUs (AMD EPYC)."]}}